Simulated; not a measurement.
{"material": "amorphous SiO₂/largely crystalline HfO₂ with an oxide layer of 75% Pa and 25% In", "family": "dipole layers between amorphous silica and largely crystalline hafnia", "design": {"dopant": "In", "codopant": "Pa", "share": 75}, "added_cations_1e14_per_cm2": {"In": 1.81, "Pa": 5.44}, "method": "Learned potentials made this structure. NEP89 quenched the two films, and PET-MAD relaxed them, and then, with every mass set to 25 u, melted the middle of the stack at 5000 K, held it at 3200 K for 4.5 ps, cooled it to 1400 K in 9 ps and then to 100 K, and relaxed it. r²SCAN at 500 eV (PAW, Γ point, dipole correction) then relaxed it for up to 12 steps, towards 0.12 eV/Å. Atoms tagged 0 stayed where the potentials put them, and those tagged 2 moved as one body. The undoped stacks' and crystalline oxides' values were calculated beforehand in the DFT code, with the same PAW files. A threshold shift is the vacuum step of a blank, which is the same stack with a layer of HfO₂, less this stack's.", "check_against_measurements": "This method missed its check: for six elements, differences between mean shifts were 0.32 V off, where 0.25 was allowed and predicting no change gives 0.44. That supports a large change's direction, and not its size. The other quantities are unchecked. No measured shift was compared for In. No measured shift was compared for Pa.", "limits": "There is no silicon channel, gate metal or fixed charge, and the layer was put at the interface by hand. The potentials have no explicit long-range electrostatics. PET-MAD's energies favour large dipoles more than r²SCAN's do, so it probably exaggerates differences between layers. The slab's free faces can set its gap. The melt's height is fixed by an assumed volume for each oxide, which the added thickness mostly repeats.", "note": "This is one small glass. Its step scatters from glass to glass by 0.6 to 1.2 V, depending on the layer, so only the mean of many is a prediction. A state's shares are as the DFT code divides it among the atoms, and another division would give other shares.", "zero_of_the_shifts": "The blank only adds HfO₂ to HfO₂, which should shift nothing, yet its vacuum step lies 0.26 ± 0.05 V from that of the stack with no layer, for an unknown cause. So the zero of these shifts is unsure by about that much, and those from the blank were mostly more negative than the measured ones. This layer's mean shift is negative from the blank and positive from the stack with no layer, so the calculation doesn't show which way it moves a threshold.", "threshold_shift_of_all_cells_V": {"mean": -0.176, "standard_error": 0.06, "cells": 127, "mean_from_the_stack_with_no_layer": 0.085}, "r2SCAN": {"vacuum_step_hafnia_less_silica_eV": -1.028, "slab_gap_eV": 3.053, "highest_filled_state_shares": {"Si": 0.0, "O": 0.93, "Hf": 0.03, "Pa": 0.04, "In": 0.0}, "lowest_empty_state_shares": {"Si": 0.0, "O": 0.08, "Hf": 0.0, "Pa": 0.91, "In": 0.0}, "threshold_shift_V": 0.177, "largest_force_left_eV_per_angstrom": 0.103, "dopants": {"In": {"effective_coordination_number": 4.35, "oxygen_bond_angstrom": 2.106, "share_of_its_oxygens_on_Si": 0.44, "share_of_its_oxygens_on_Hf": 0.67}, "Pa": {"effective_coordination_number": 5.59, "oxygen_bond_angstrom": 2.191, "share_of_its_oxygens_on_Si": 0.21, "share_of_its_oxygens_on_Hf": 0.69}}, "Si_O_Si_bridges": 43, "oxygens_on_one_Si": 10, "O_O_bonds": 0}, "structure_from_the_learned_potentials": {"cell_angstrom": [10.5, 10.5, 30.0], "elements": "Si O Si O O O O O O Si O O O O Si Si O Si O Si O O O O Si O Si Si O O Si O O Si Si Si O O O Si O Si O O O Si Si Si Si O O O O O O O O O O O Si Si O O Si O O Si O O O O O O O Hf Hf O O Hf O O O Hf O O Hf O Hf O O Hf O Hf O O Hf Hf O O Hf O O Hf O O O O Hf Hf Hf O O O O O Hf O Hf O O O O O O O O Hf Hf O O O Hf Hf Hf O O O O O O Hf Hf O O O Pa O O O O In O O O O O O Pa Pa O O O Pa Pa In O O Pa O", "tags": "00010100001101010001111001111001111101100101001000011001000111011110001111212111112121212121211111221211212122221112212222211211122122121222122211111111111111111111111111", "positions_angstrom": [[9.522, 5.212, 6.63], [1.116, 10.161, 7.841], [8.882, 2.516, 6.624], [0.293, 7.731, 13.112], [2.77, 6.05, 5.798], [3.46, 9.451, 19.829], [8.828, 3.955, 5.847], [6.67, 3.954, 9.196], [2.35, 8.626, 5.916], [1.227, 9.735, 6.251], [10.395, 3.132, 14.445], [9.684, 5.282, 12.74], [7.623, 1.512, 6.357], [1.971, 9.048, 11.598], [9.323, 7.994, 6.57], [3.368, 4.45, 9.374], [2.025, 3.406, 5.536], [4.542, 7.228, 9.081], [2.175, 1.933, 7.586], [1.446, 8.911, 13.135], [8.021, 0.566, 11.098], [0.931, 1.818, 9.838], [2.432, 2.114, 12.199], [5.944, 7.46, 8.262], [6.15, 8.318, 6.882], [2.665, 8.51, 14.152], [9.744, 6.878, 12.239], [9.624, 8.092, 9.627], [2.872, 0.157, 9.685], [8.635, 5.38, 7.998], [1.447, 2.0, 6.129], [8.192, 2.973, 12.414], [6.056, 2.228, 11.072], [7.26, 1.706, 11.973], [9.356, 3.944, 11.838], [1.54, 2.769, 11.033], [1.71, 0.561, 5.408], [4.217, 3.104, 9.575], [6.61, 1.18, 13.36], [3.375, 7.465, 6.366], [9.518, 6.581, 5.788], [6.306, 1.994, 14.768], [7.717, 8.217, 6.462], [4.275, 5.76, 9.736], [3.365, 7.484, 7.992], [2.111, 4.739, 6.512], [7.279, 7.017, 13.714], [8.258, 4.146, 8.973], [6.875, 0.624, 7.523], [3.033, 4.495, 7.807], [9.944, 7.774, 8.076], [8.393, 3.343, 20.49], [0.181, 3.101, 11.822], [5.924, 9.937, 6.975], [8.842, 2.826, 8.222], [10.049, 9.666, 9.993], [4.935, 7.755, 5.911], [0.576, 4.932, 7.01], [10.242, 9.147, 5.882], [10.168, 6.989, 10.667], [8.449, 10.06, 9.909], [5.739, 2.691, 9.575], [5.98, 1.523, 8.515], [8.032, 8.462, 9.931], [3.34, 9.596, 10.862], [8.939, 4.442, 10.38], [6.735, 5.49, 13.952], [1.67, 0.915, 8.739], [10.326, 1.927, 6.252], [8.086, 10.448, 8.368], [2.107, 4.166, 10.36], [4.25, 8.383, 10.205], [5.919, 3.757, 19.781], [9.458, 9.655, 18.221], [1.418, 4.592, 24.587], [3.98, 1.744, 16.601], [8.424, 6.037, 23.057], [2.66, 8.64, 17.091], [8.723, 8.538, 20.579], [9.995, 10.09, 20.126], [1.802, 2.833, 19.756], [1.192, 0.731, 20.883], [6.666, 2.201, 22.581], [10.375, 2.644, 20.531], [1.412, 2.148, 24.524], [5.131, 8.681, 16.054], [3.167, 3.444, 24.164], [6.367, 8.709, 18.937], [6.668, 3.451, 24.168], [4.89, 6.653, 20.958], [4.921, 9.842, 24.584], [3.141, 1.07, 19.614], [10.165, 7.444, 22.566], [6.829, 7.482, 20.422], [8.496, 0.83, 20.967], [10.484, 0.852, 16.115], [6.686, 2.028, 20.391], [2.065, 6.684, 16.577], [6.671, 10.171, 22.77], [8.424, 9.849, 24.582], [4.606, 4.909, 18.712], [3.171, 4.915, 22.772], [4.232, 10.078, 12.177], [4.598, 8.928, 18.029], [10.168, 10.17, 22.76], [2.126, 0.918, 17.691], [3.166, 2.194, 22.576], [7.251, 1.688, 18.436], [4.922, 0.785, 23.062], [10.171, 8.698, 24.15], [1.419, 0.782, 23.049], [10.16, 2.198, 22.57], [2.312, 2.881, 15.879], [9.475, 3.296, 17.198], [10.354, 4.414, 19.39], [8.42, 2.156, 24.533], [4.922, 6.033, 23.06], [3.085, 0.474, 15.182], [3.173, 8.696, 24.154], [6.682, 7.449, 22.575], [3.175, 7.442, 22.571], [3.173, 10.167, 22.763], [4.915, 4.594, 24.592], [8.36, 6.055, 20.906], [8.025, 9.754, 16.081], [1.421, 7.401, 24.519], [3.847, 7.008, 18.693], [3.0, 7.608, 20.461], [10.195, 6.981, 20.408], [8.431, 7.405, 24.532], [6.67, 4.922, 22.778], [6.594, 6.083, 18.965], [8.419, 0.789, 23.055], [1.42, 6.028, 23.053], [1.489, 9.954, 16.106], [4.914, 2.151, 24.537], [2.466, 5.163, 17.925], [4.926, 7.402, 24.53], [8.42, 4.599, 24.588], [10.17, 4.915, 22.768], [9.498, 6.782, 18.511], [6.676, 8.699, 24.16], [10.167, 3.445, 24.16], [1.422, 9.842, 24.574], [6.03, 8.017, 13.555], [8.107, 5.451, 16.758], [8.702, 1.104, 17.104], [4.534, 0.437, 18.061], [10.061, 1.484, 18.971], [0.488, 5.356, 16.173], [5.404, 4.695, 17.043], [1.517, 1.857, 14.028], [0.88, 10.253, 13.898], [7.664, 2.611, 15.371], [0.386, 8.178, 16.158], [3.782, 2.893, 18.311], [8.356, 7.212, 14.917], [5.677, 0.81, 15.679], [4.694, 9.502, 14.234], [8.172, 4.688, 18.843], [0.914, 8.554, 20.099], [3.355, 6.11, 15.314], [1.526, 6.201, 20.926], [1.307, 3.385, 17.709], [9.197, 4.453, 15.309], [5.066, 5.082, 15.08], [4.89, 1.163, 20.79], [8.191, 7.273, 12.388], [8.793, 8.051, 16.877], [5.019, 2.996, 14.815]]}, "structure_after_r2SCAN": {"cell_angstrom": [10.5, 10.5, 30.0], "elements": "Si O Si O O O O O O Si O O O O Si Si O Si O Si O O O O Si O Si Si O O Si O O Si Si Si O O O Si O Si O O O Si Si Si Si O O O O O O O O O O O Si Si O O Si O O Si O O O O O O O Hf Hf O O Hf O O O Hf O O Hf O Hf O O Hf O Hf O O Hf Hf O O Hf O O Hf O O O O Hf Hf Hf O O O O O Hf O Hf O O O O O O O O Hf Hf O O O Hf Hf Hf O O O O O O Hf Hf O O O Pa O O O O In O O O O O O Pa Pa O O O Pa Pa In O O Pa O", "tags": "00010100001101010001111001111001111101100101001000011001000111011110001111212111112121212121211111221211212122221112212222211211122122121222122211111111111111111111111111", "positions_angstrom": [[9.522, 5.212, 6.63], [1.116, 10.161, 7.841], [8.882, 2.516, 6.624], [0.232, 7.704, 13.018], [2.77, 6.05, 5.798], [3.291, 9.236, 19.714], [8.828, 3.955, 5.847], [6.67, 3.954, 9.196], [2.35, 8.626, 5.916], [1.227, 9.735, 6.251], [10.324, 3.011, 14.387], [9.699, 5.224, 12.715], [7.623, 1.512, 6.357], [1.944, 8.988, 11.498], [9.323, 7.994, 6.57], [3.36, 4.452, 9.376], [2.025, 3.406, 5.536], [4.542, 7.228, 9.081], [2.175, 1.933, 7.586], [1.397, 8.864, 13.024], [8.035, 0.559, 11.077], [0.928, 1.815, 9.826], [2.446, 2.11, 12.183], [5.944, 7.46, 8.262], [6.15, 8.318, 6.882], [2.607, 8.482, 14.063], [9.701, 6.805, 12.177], [9.62, 8.075, 9.623], [2.879, 0.165, 9.67], [8.635, 5.38, 7.998], [1.447, 2.0, 6.129], [8.178, 2.944, 12.415], [6.05, 2.22, 11.062], [7.251, 1.679, 11.95], [9.359, 3.886, 11.824], [1.548, 2.756, 11.024], [1.71, 0.561, 5.408], [4.213, 3.109, 9.565], [6.596, 1.089, 13.302], [3.375, 7.465, 6.366], [9.518, 6.581, 5.788], [6.248, 1.873, 14.708], [7.717, 8.217, 6.462], [4.263, 5.764, 9.738], [3.365, 7.484, 7.992], [2.111, 4.739, 6.512], [7.21, 6.864, 13.586], [8.258, 4.146, 8.973], [6.875, 0.624, 7.523], [3.033, 4.495, 7.807], [9.944, 7.774, 8.076], [8.274, 3.038, 20.38], [0.173, 3.037, 11.803], [5.924, 9.937, 6.975], [8.842, 2.826, 8.222], [10.057, 9.645, 9.995], [4.935, 7.755, 5.911], [0.576, 4.932, 7.01], [10.242, 9.147, 5.882], [10.154, 6.927, 10.613], [8.462, 10.048, 9.898], [5.735, 2.695, 9.569], [5.98, 1.523, 8.515], [8.031, 8.457, 9.923], [3.324, 9.584, 10.83], [8.951, 4.405, 10.377], [6.576, 5.374, 13.782], [1.67, 0.915, 8.739], [10.326, 1.927, 6.252], [8.086, 10.448, 8.368], [2.097, 4.164, 10.358], [4.261, 8.391, 10.185], [5.952, 3.507, 19.488], [9.436, 9.438, 18.023], [1.311, 4.235, 24.405], [3.926, 1.638, 16.533], [8.317, 5.68, 22.875], [2.528, 8.492, 17.002], [8.638, 8.217, 20.376], [9.9, 9.773, 19.951], [1.678, 2.607, 19.679], [1.08, 0.417, 20.71], [6.56, 1.845, 22.399], [10.235, 2.373, 20.405], [1.305, 1.792, 24.342], [4.999, 8.539, 15.97], [3.06, 3.088, 23.982], [6.15, 8.543, 18.953], [6.561, 3.095, 23.986], [4.759, 6.224, 20.734], [4.814, 9.486, 24.402], [3.011, 0.851, 19.546], [10.058, 7.087, 22.384], [6.715, 7.209, 20.275], [8.39, 0.507, 20.775], [10.47, 0.747, 16.007], [6.613, 1.736, 20.207], [1.936, 6.513, 16.48], [6.564, 9.814, 22.588], [8.317, 9.492, 24.4], [4.508, 4.768, 18.613], [3.064, 4.559, 22.59], [4.183, 10.047, 12.163], [4.452, 8.772, 17.939], [10.061, 9.814, 22.578], [2.046, 0.817, 17.598], [3.059, 1.838, 22.394], [7.198, 1.427, 18.266], [4.815, 0.429, 22.88], [10.064, 8.341, 23.968], [1.312, 0.426, 22.867], [10.053, 1.841, 22.388], [2.283, 2.774, 15.796], [9.408, 3.134, 17.086], [10.221, 4.195, 19.329], [8.313, 1.799, 24.351], [4.815, 5.677, 22.878], [3.04, 0.353, 15.124], [3.066, 8.34, 23.972], [6.575, 7.093, 22.393], [3.068, 7.086, 22.389], [3.066, 9.81, 22.581], [4.808, 4.238, 24.41], [8.251, 5.729, 20.711], [7.985, 9.495, 15.973], [1.314, 7.044, 24.337], [3.712, 6.829, 18.528], [2.852, 7.356, 20.308], [10.107, 6.619, 20.226], [8.324, 7.049, 24.35], [6.564, 4.565, 22.596], [6.52, 5.896, 18.778], [8.312, 0.433, 22.873], [1.314, 5.672, 22.871], [1.433, 9.813, 15.978], [4.807, 1.795, 24.355], [2.308, 4.979, 17.819], [4.82, 7.045, 24.348], [8.314, 4.243, 24.406], [10.063, 4.559, 22.586], [9.425, 6.511, 18.334], [6.57, 8.342, 23.978], [10.06, 3.089, 23.978], [1.315, 9.486, 24.392], [6.04, 7.968, 13.525], [7.974, 5.257, 16.643], [8.663, 0.891, 16.952], [4.422, 0.278, 17.97], [9.971, 1.264, 18.808], [0.332, 5.259, 16.051], [5.206, 4.638, 16.891], [1.48, 1.793, 13.986], [0.825, 10.21, 13.764], [7.608, 2.455, 15.332], [0.3, 8.036, 16.0], [3.654, 2.781, 18.222], [8.361, 6.938, 14.75], [5.624, 0.672, 15.597], [4.647, 9.415, 14.182], [8.035, 4.406, 18.713], [0.814, 8.223, 19.927], [3.169, 5.966, 15.151], [1.445, 5.895, 20.759], [1.23, 3.162, 17.644], [9.102, 4.327, 15.192], [4.9, 4.967, 14.919], [4.807, 0.902, 20.634], [8.123, 7.128, 12.258], [8.774, 7.784, 16.725], [4.964, 2.868, 14.735]]}, "run_times": ["melt and quench of 2 cells with the learned potential PET-MAD, 64 runs (170 atoms): 4,447 to 6,312 s each on 4 vCPUs (AMD EPYC).", "r²SCAN relaxation, 128 runs (170 atoms): 335 to 3,341 s each on 16 vCPUs (AMD EPYC, Intel Xeon).", "HSE06 single point, 4 runs (170 atoms): 583 to 734 s each on 16 vCPUs (AMD EPYC)."]}